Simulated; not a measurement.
{"formula": "Ti4Mn3Pt", "space_group": "Pmmm", "property": "magnetic ground state among collinear orders", "method": {"name": "r²SCAN", "program": "dft", "known_error": "On metals of V to Ni other than oxides and halides in our tests, it told rightly whether a magnet has a net moment or is an antiferromagnet in 82 of 96, made strong magnets' net moments 14% too large on average, and gave moments to 13 of 22 that have no magnetic order. Its competing phases and elements may have used any of our builds. Put on one zero, their energies agreed within 0.13 meV per atom in nine of ten, but about one magnetic run in fifty ended in another state."}, "notes": ["The moments are spins alone, and a site's is that within a sphere whose radius is about 0.4 of its atom's shortest bond.", "A label such as Ti1 counts that element's sites, in the structure's order.", "The values with spin–orbit coupling rest on a further run, with no atom moved and the spins started along c. All the others leave it out.", "Moments that are too large can reverse the polarisation's sign, as they do in iron.", "In our tests r²SCAN made most magnetic metals' net moments too large, a few by over half. A weak moment can be several times too large, and even a large one may not be real."], "caution": "Some of these results are doubtful; see the notes after them.", "structure": {"cell": {"a": 3.048, "b": 4.33, "c": 8.391}, "sites": [["Ti", "1a", 0, 0, 0], ["Ti", "1c", 0, 0, 0.5], ["Ti", "2r", 0, 0.5, 0.2347], ["Mn", "1f", 0.5, 0.5, 0], ["Mn", "2s", 0.5, 0, 0.2507], ["Pt", "1h", 0.5, 0.5, 0.5]], "relaxed_in": "r²SCAN", "starting_structure": "a calculated one from the Alexandria database"}, "values": {"magnetic_order": "ferrimagnetic", "kind_of_order_is_decided_in_this_method": true, "net_moment_μB_per_formula_unit": 0.87, "magnetisation_T": 0.092, "site_moments_μB": {"Ti1": -0.52, "Ti2": -0.48, "Ti3": -0.47, "Mn1": 0.93, "Mn2": 1.31}, "spin_polarisation_at_fermi_level_percent": -66, "with_spin_orbit": {"sizes_of_spin_moments_μB": {"Ti": 0.47, "Mn": {"from": 0.9, "to": 1.28}}, "net_spin_moment_μB_per_formula_unit": 0.84}, "without_it_on_the_same_k_points": {"sizes_of_spin_moments_μB": {"Ti": 0.48, "Mn": {"from": 0.91, "to": 1.3}}, "net_spin_moment_μB_per_formula_unit": 0.84}, "list_of_orders": [{"order": "the ground state's order (spins opposed in all of the Mn1–Ti3 pairs at 2.49 Å and all of the Mn2–Ti2 pairs at 2.59 Å)", "energy_meV_per_magnetic_atom": 0}, {"order": "spins opposed in all of the Mn2–Ti2 pairs at 2.59 Å (0.2 μB on only half of the Ti and 0.7 μB on only 2/3 of the Mn)", "energy_meV_per_magnetic_atom": 41}, {"order": "no moments", "energy_meV_per_magnetic_atom": 49}]}, "ground_state": {"method": "r²SCAN", "program": "dft", "energy_above_hull_meV_per_atom": 30}, "notes_on_the_results": {"notes": ["By their coarse meshes of k-points, the list's energies can be several meV off.", "The polarisation is averaged over about 0.1 eV, and is negative since it favours the minority spin.", "This is the lowest state found from 64 collinear starts. The list's distances and energies, per Mn, are from rougher runs with fewer k-points, on the structure relaxed from parallel spins. Some spins of a parallel start turned over by themselves, so there is no relaxed parallel state to compare with."]}}